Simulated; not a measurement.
{"formula": "RbAuSeS2", "space_group": "C2/c", "property": "orbital make-up of the electronic states", "method": {"name": "r²SCAN+rVV10, with Löwdin's projections of the states", "program": "our DFT code", "known_error": "In our tests on 61 crystals, our DFT code and VASP agreed within 0.05 eV on a centre and 1 point on a share nine times in ten, but another choice of orbitals often changes a share by 10 to 60% of itself, and typically moves a centre by 0.1 eV, or by 0.3 for an early metal's d and 0.7 for a metal's p."}, "notes": ["Our DFT code projects the states on free atoms' orbitals, made orthogonal by Löwdin's method, and our own script averages over energy, so counts and shares are approximate.", "A shell's centre is the mean energy of the middle 80% of its filled states, over all its element's atoms, and its marks are the means around their 10% and 90% points. Its count includes its share of the bonds, so a formally empty shell has one too.", "Energies are from the valence-band top, and states are counted down to −12 eV, or −17 for Rb 4p, Se 4p and S 3p. A shell may have gaps between its marks, so its centre is a mean and needn't be a level. Weight in a distant band can pull a mark far out, and the centre too.", "The shares of the highest filled and the lowest empty state are means over any states that are degenerate with them. Those within 0.3 eV can differ, since a flatter band nearby can outweigh that state.", "The rest of the states lies in shells that aren't named, such as most elements' outer s, or in no orbital, as between the atoms. Most metals' empty p shells aren't projected on, so their neighbours' counts and shares take in part of that weight.", "These states are calculated without spin–orbit coupling, which would split Au 5d, Rb 4p and Se 4p.", "The remaining notes are on the crystal's structure and ground state.", "The gap in r²SCAN+rVV10 is typically 20 to 30% too narrow, by our tests."], "structure": {"cell": {"a": 6.395, "b": 12.402, "c": 7.223, "beta": 106.45}, "sites": [["Rb", "4e", 0, 0.144, 0.25], ["Au", "4e", 0, 0.4225, 0.25], ["Se", "4e", 0, 0.8006, 0.25], ["S", "8f", 0.2431, 0.4121, 0.07]], "relaxed_in": "r²SCAN+rVV10", "starting_structure": "a calculated one, made by putting other elements into a structure from the Materials Project or the Crystallography Open Database and relaxing it with the learned potential PET-OMat"}, "values": {"filled_shells": {"Rb 4p": {"electrons_per_atom": 6.0, "centre_eV": -10.54, "lower_mark_eV": -10.7, "upper_mark_eV": -10.4}, "Au 5d": {"electrons_per_atom": 9.6, "centre_eV": -3.15, "lower_mark_eV": -5.0, "upper_mark_eV": -1.7}, "Se 4p": {"electrons_per_atom": 4.1, "centre_eV": -3.08, "lower_mark_eV": null, "upper_mark_eV": -0.3}, "S 3p": {"electrons_per_atom": 4.6, "centre_eV": -2.86, "lower_mark_eV": -6.1, "upper_mark_eV": -0.6}}, "shares_within_0.3_eV_of_the_valence_band_top_percent": {"Se 4p": 41, "S 3p": 39, "Au 5d": 7, "the rest": 13}, "shares_within_0.3_eV_of_the_conduction_band_bottom_percent": {"S 3p": 36, "Se 4p": 34, "Au 5d": 5, "the rest": 25}, "shares_of_the_highest_filled_state_percent": {"S 3p": 42, "Se 4p": 36, "Au 5d": 7, "the rest": 15}, "shares_of_the_lowest_empty_state_percent": {"S 3p": 32, "Se 4p": 28, "Au 5d": 8, "the rest": 32}}, "ground_state": {"method": "r²SCAN+rVV10", "program": "our DFT code", "energy_above_hull_meV_per_atom": 32, "magnetic_order": "none"}, "notes_on_the_results": {"notes": ["Part of Se 4p lies far down, among the s bands, which pull its lower mark down to −8.1 eV, so that isn't given as a value.", "The highest energy at which Rb 4p holds most of the states is −10.22 eV, and the next band begins 3.95 eV above that."]}, "run_times": {"this_property": ["Our DFT code, r²SCAN+rVV10 single point with density of states (10 atoms, 100 k-points, 800-point k-mesh for the density of states): 50 s on 16 vCPUs (Intel Xeon)."]}}